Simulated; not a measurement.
{"formula": "GaAlN2", "space_group": "P-4m2", "property": "Seebeck coefficient against doping and temperature", "of": {"carriers": "holes"}, "method": {"name": "Boltzmann equation at a constant relaxation time, on r²SCAN's bands with spin–orbit coupling", "program": "The DFT code and BoltzTraP2 26.3.1"}, "notes": ["BoltzTraP2 interpolated the bands from 264 k-points that symmetry leaves distinct, and misses further points near the edges by about 1 meV.", "Each mass is that of one parabolic band with as many holes and the same conductivity or Seebeck coefficient.", "The values without an axis are for grains of all orientations side by side.", "While one sign of carrier conducts, the coefficient depends on how the relaxation time changes with energy, and not on its length. The second set of values has scattering in proportion to the density of states, which in doped crystals missed measurements by more, nearly always falling short, and sometimes had the wrong sign.", "Doping only moves the Fermi level in the static crystal's bands, which is crude at 10²¹ per cm³. Phonon drag and polarons are left out, and whether the crystal can be so doped or so heated isn't calculated.", "The remaining notes are on the crystal's structure and ground state.", "The gap in r²SCAN is typically 20 to 30% too narrow, by our tests."], "caution": "Some of these results are doubtful; see the notes after them.", "values": {"net_doping_per_cm3": [1e+18, 1e+19, 1e+20, 1e+21], "seebeck_coefficient_microvolt_per_K": {"300 K": [622, 425, 237, 103], "600 K": [743, 545, 350, 176], "900 K": [809, 611, 414, 227]}, "seebeck_coefficient_with_scattering_by_density_of_states_microvolt_per_K": {"300 K": [543, 347, 163, 54], "600 K": [658, 460, 267, 114], "900 K": [730, 531, 336, 162]}, "seebeck_coefficient_by_axis_microvolt_per_K": {"a": {"300 K": [622, 424, 235, 99], "600 K": [738, 541, 346, 172], "900 K": [806, 608, 411, 225]}, "c": {"300 K": [624, 427, 241, 114], "600 K": [754, 556, 361, 186], "900 K": [816, 618, 420, 231]}}, "conductivity_over_relaxation_time_1e18_per_ohm_m_s": {"300 K": [0.026, 0.26, 2.5, 22], "600 K": [0.023, 0.23, 2.3, 22], "900 K": [0.022, 0.22, 2.2, 22]}, "conductivity_over_relaxation_time_by_axis_1e18_per_ohm_m_s": {"a": {"300 K": [0.028, 0.28, 2.8, 24], "600 K": [0.025, 0.25, 2.5, 23], "900 K": [0.023, 0.23, 2.3, 23]}, "c": {"300 K": [0.021, 0.21, 2.0, 19], "600 K": [0.02, 0.2, 2.0, 20], "900 K": [0.02, 0.2, 2.0, 20]}}, "fermi_level_below_the_valence_band_top_eV": {"300 K": [-0.12, -0.06, 0.01, 0.12], "600 K": [-0.3, -0.18, -0.06, 0.09], "900 K": [-0.51, -0.33, -0.15, 0.05]}, "conductivity_mass_in_electron_masses": {"300 K": [1.1, 1.1, 1.1, 1.3], "600 K": [1.2, 1.2, 1.2, 1.3], "900 K": [1.3, 1.3, 1.3, 1.3]}, "seebeck_mass_in_electron_masses": {"300 K": [2.7, 2.7, 2.8, 3.7], "600 K": [3.5, 3.5, 3.5, 3.9], "900 K": [3.8, 3.8, 3.9, 4.0]}, "highest_power_factor_over_relaxation_time_1e10_W_per_m_K2_s": {"300 K": 24, "600 K": 69, "900 K": 110}, "doping_at_that_power_factor_per_cm3": {"300 K": 1e+21, "600 K": 1e+21, "900 K": 1e+21}, "seebeck_coefficient_at_that_power_factor_microvolt_per_K": {"300 K": 103, "600 K": 176, "900 K": 227}, "gap_of_these_bands_eV": 3.36}, "structure": {"cell": {"a": 3.139, "c": 4.423}, "sites": [["Ga", "1a", 0, 0, 0], ["Al", "1c", 0.5, 0.5, 0.5], ["N", "2g", 0, 0.5, 0.2609]], "relaxed_in": "r²SCAN", "starting_structure": "a calculated one from the Open Quantum Materials Database"}, "ground_state": {"method": "r²SCAN", "program": "dft", "energy_above_hull_meV_per_atom": 16, "magnetic_order": "none"}, "notes_on_the_results": {"notes": ["The bands have a gap of 3.36 eV, against a gap of 3.37 eV without spin–orbit coupling.", "Within 0.3 eV of their top, the valence bands have maxima at Γ (one valley, shared by 2 bands) and at Γ (one valley, 0.22 eV lower).", "The highest power factor is sought among the dopings of 10¹⁷ to 10²¹ per cm³ that give the coefficient the carriers' own sign, and leave the Fermi level within 0.5 eV of the gap. At 300, 600 and 900 K it is still rising at one of those limits.", "The remaining notes are on the crystal's structure and ground state.", "Another structure of this formula, one from the Materials Project in space group P3m1, lies 8 meV per atom below the crystal."], "on_the_method": {"known_error": "In our only tests with gaps over 1 eV in r²SCAN, on three oxides and TiCoSb, whose gaps reach 2.2 eV, it fell short of all 14 measured coefficients, typically by a third."}}, "run_times": {"this_property": ["r²SCAN+SOC single point with band energies, 3 runs (4 atoms, 192 k-points): from 11 s (bands at 62 k-points) to 16 s (bands at 134 k-points) on 4 vCPUs (AMD EPYC), summing to 42 s.", "BoltzTraP2, band interpolation and Boltzmann transport (4 atoms, 12 bands, 264 irreducible k-points): 14 s on 4 vCPUs (AMD EPYC).", "BoltzTraP2, band interpolation and search for valleys (4 atoms, 12 bands, 264 irreducible k-points): 6 s on 4 vCPUs (AMD EPYC).", "Together these used 4.1 vCPU-minutes."]}}